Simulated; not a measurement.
{"formula": "BaBe2SnCl8", "space_group": "R-3", "property": "refractive index and optical absorption", "method": {"name": "r²SCAN+rVV10 by independent particles, moved to HSE06's gap, without excitons, local fields, phonons or spin–orbit coupling", "program": "dft", "known_error": "In our tests on 54 crystals with direct gaps over 1.2 eV, it missed the refractive index measured below the gap by 3% on average, while Abbe numbers were about a quarter too high, and absorption near the edge was often only half the measured."}, "notes": ["The onsets rest on HSE06's gap, which is too narrow in such halides, and leave out excitons, which lower a real edge and so take back part of that error. In our tests on five, that gap lay from 1.5 eV under the measured edge of absorption to 0.3 above it.", "Coordinates of k are in the reciprocal axes of the conventional cell.", "The remaining notes are on the crystal's structure and ground state.", "The gap of a halide in r²SCAN+rVV10 is typically 25 to 35% too narrow, by our tests.", "With spin–orbit coupling a gap in r²SCAN+rVV10 is usually too narrow, so it needn't be nearer the real one than the gap without."], "caution": "Some of these results are doubtful; see the notes after them.", "values": {"refractive_index_at_long_wavelengths": 1.9, "electronic_permittivity": 3.61, "refractive_index_at_589_nm": 1.95, "refractive_index_at_589_nm_by_polarisation": {"across c": 1.94, "along c": 1.95}, "birefringence_at_long_wavelengths": 0.01, "birefringence_at_589_nm": 0.01, "abbe_number": 26, "onset_of_direct_absorption_at_1_per_μm_eV": 4.85, "onset_above_band_gap_eV": 0.07, "onset_of_direct_absorption_at_10_per_μm_eV": 4.87, "direct_absorption_at_589_nm_per_μm": 0, "efficiency_of_an_ideal_solar_cell_0.5_μm_thick_by_direct_absorption_percent": 0.0}, "structure": {"cell": {"a": 6.132, "c": 26.258}, "sites": [["Ba", "3a", 0, 0, 0], ["Be", "6c", 0, 0, 0.2555], ["Sn", "3b", 0, 0, 0.5], ["Cl", "6c", 0, 0, 0.3317], ["Cl", "18f", 0.0031, 0.3762, 0.4359]], "relaxed_in": "r²SCAN+rVV10", "starting_structure": "a calculated one from the Alexandria database"}, "ground_state": {"method": "r²SCAN+rVV10", "program": "dft", "energy_above_hull_meV_per_atom": 22, "magnetic_order": "none"}, "notes_on_the_results": {"notes": ["Every transition is moved up by 0.65 eV, which makes the least direct gap 4.85 eV, as in HSE06. The band gap in HSE06 is 4.79 eV, and without phonons nothing is absorbed between the two.", "The transition across r²SCAN+rVV10's least direct gap, at the zone-boundary point k = (0, 0, 1.5), is allowed: its Kane energy 2|p|²/m is 2.40 eV, as a mean over polarisations (3.6 across c and 0.00 along c). That is summed over the 2 transitions within about 0.03 eV of the lowest.", "The polarisations' onsets lie close together: their spread, from where one reaches 1 per μm to where all do, is 0.03 eV.", "Up to 12 eV, the mean ε₂, smoothed by 0.1 eV, has peaks of 4.9 at 5.3 eV, 3.7 at 6.8 eV and 5.5 at 11.3 eV.", "Spin–orbit coupling, which is left out, narrows the least direct gap by 0.25 eV, and may move the onsets by as much."]}, "run_times": {"this_property": ["HSE06 single point with band energies (12 atoms, 25 k-points, bands at 4 k-points): 18 s on 16 vCPUs (Intel Xeon).", "r²SCAN+rVV10 single point with independent-particle optics (12 atoms, 81 k-points, 100 bands, k·p interpolation between the k-points): 48 s on 4 vCPUs (Intel Xeon).", "r²SCAN+rVV10 single point with independent-particle optics (12 atoms, 81 k-points, 1 k-point for the optics, 32 empty bands): 40 s on 4 vCPUs (Intel Xeon).", "Together these used 11 vCPU-minutes."]}}